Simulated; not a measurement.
{"formula": "La2AgZn3", "space_group": "Fmmm", "property": "plasma frequency and Fermi velocity", "method": {"name": "r²SCAN", "program": "The DFT code and BoltzTraP2 26.3.1", "known_error": "In our tests on 28 metals, its plasma frequencies missed the measured ones by 13% in the median and were mostly too high, most of all in the magnets Fe and FeSn, at 1.7 and 2.6 times the measured."}, "notes": ["BoltzTraP2 interpolated the bands from 2357 irreducible k-points. The sums over the Fermi surface are at 300 K, without spin–orbit coupling. The plasma frequency is Drude's, unscreened. All electrons are taken to have one mean free path λ, which isn't calculated. Correlations that make electrons heavier are left out."], "values": {"plasma_frequency_eV": 3.54, "rms_fermi_velocity_1e5_m_per_s": 3.8, "resistivity_times_mean_free_path_1e-16_ohm_m2": 16.5, "lowest_plasma_frequency_eV": 3.43, "highest_plasma_frequency_eV": 3.65, "resistivity_times_mean_free_path_along_best_axis_1e-16_ohm_m2": 14.2, "resistivity_times_mean_free_path_along_worst_axis_1e-16_ohm_m2": 19.0}, "structure": {"cell": {"a": 7.372, "b": 9.314, "c": 16.172}, "sites": [["La", "8f", 0.25, 0.25, 0.25], ["La", "8g", 0.2416, 0, 0], ["Ag", "8i", 0, 0, 0.1681], ["Zn", "8i", 0, 0, 0.337], ["Zn", "16m", 0, 0.2443, 0.4182]], "relaxed_in": "r²SCAN", "starting_structure": "a calculated one from the Alexandria database"}, "ground_state": {"method": "r²SCAN", "program": "dft", "energy_above_hull_meV_per_atom": 20, "magnetic_order": "none"}, "notes_on_the_results": {"notes": ["The plasma frequency is 3.65 eV along a, 3.54 along b and 3.43 along c, with a root mean square of 3.54. On their own k-mesh, these sums have 0.77 states per eV and atom at the Fermi level.", "The resistivity times λ is 14.2 × 10⁻¹⁶ Ω m² along a, 16.9 along b and 19.0 along c, with a harmonic mean of 16.5."]}, "run_times": {"this_property": ["r²SCAN single point with band energies, 10 runs (12 atoms, 189 k-points): from 11 s (bands at 56 k-points) to 72 s (bands at 1,179 k-points) on 16 vCPUs (AMD EPYC), summing to 6.7 min.", "BoltzTraP2, band interpolation and Boltzmann transport, 5 runs (12 atoms, 9 bands): from 4 s (56 irreducible k-points) to 38 s (2,357 irreducible k-points) on 4 vCPUs (AMD EPYC), summing to 59 s.", "Together these used 1.9 vCPU-hours."]}}